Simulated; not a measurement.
{"formula": "MgZn7Se8", "space_group": "F-43m", "property": "point defect", "of": {"defect": "Zn on Mg's site"}, "method": {"name": "HSE06 supercell at one k-point, with the atoms relaxed from where r²SCAN left them after a search in PBEsol, and corrected for its size, with r²SCAN's changes of energy in a larger supercell of 128 atoms", "program": "VASP 6.6.1, with our DFT code for the band gap and the permittivities, and pydefect 0.10.1 for the correction", "known_error": "This sort of defect wasn't checked systematically, but donors' levels deeper than 0.1 eV were 0.3 eV from measured ones on average, and anion vacancies' 0.5 eV; those tests had no larger supercell and no relaxation in the hybrid."}, "notes": ["An electron that might trap itself beside it wasn't sought. Only the nearest neighbours are listed, so longer bonds may be left out.", "The remaining notes are on the crystal's structure and ground state.", "The gap in r²SCAN is typically 20 to 30% too narrow, by our tests."], "caution": "Some of these results are doubtful; see the notes after them.", "values": {"host_band_gap_eV": 2.49, "stable_charges": [0], "transition_levels": []}, "structure": {"cell": {"a": 11.402}, "sites": [["Mg", "4a", 0, 0, 0], ["Zn", "4b", 0.5, 0.5, 0.5], ["Zn", "24g", 0, 0.25, 0.25], ["Se", "16e", 0.128, 0.128, 0.128], ["Se", "16e", 0.6251, 0.6251, 0.6251]], "relaxed_in": "r²SCAN", "starting_structure": "an ordered model of a disordered alloy, made by putting other elements into a structure from the Materials Project or the Crystallography Open Database and relaxing it with the learned potential PET-OMat"}, "ground_state": {"method": "r²SCAN", "program": "our DFT code", "energy_above_hull_meV_per_atom": 9, "magnetic_order": "none"}, "notes_on_the_results": {"notes": ["Charges from +2 to −2 were calculated, in a supercell of 64 atoms whose images lie 11.4 Å apart. There, at one mean-value k-point, away from Γ, VASP relaxed 13 defect structures with PBEsol, and then, with r²SCAN, the best at each charge that the defect held. A relaxation stops, often at its first step in the second functional, once it is predicted to gain under 4 meV more in the first or 8 meV in the second, and that gain is counted. One that runs out of steps may have up to 50 meV left. The size correction (after Kumagai and Oba) uses a static permittivity of 9.1.", "VASP then relaxed the perfect cell and two of the defect's structures in HSE06, on the same lattice. The perfect cell's atoms hardly moved. The valence-band top is the perfect cell's highest level, moved by r²SCAN's step from its k-point to the true top, and the gap of 2.5 eV is HSE06's by our DFT code.", "With r²SCAN, VASP also relaxed the states that are stable or nearly so in a larger supercell, of 128 atoms whose images lie 16.1 Å apart, and corrected them likewise. That changed their energies by +0.01 eV at 0. HSE06 wasn't run in that cell, and its energies at those charges are given the same changes.", "The defect is neutral at every Fermi level, with no level found in the gap. No positive state was found to be stable in the gap (though the crossing (+2/0) lies only 0.42 eV inside the valence band). No negative state was found to be stable in the gap.", "Counting from the valence-band top, the study from r²SCAN's energies, in the same gap, has no level in the gap.", "At a charge of 0, it has 4 Se at 2.45 Å, where Mg had 4 Se at 2.53 Å.", "The defect's own relaxation in HSE06 gained 0.04 eV at +2 and 0.01 eV at 0.", "HSE06 often makes so wide a gap too narrow, by a few tenths of an eV or, in the widest, by over 2 eV, so levels may lie further from one edge or both than is given, and one just inside the true gap may be missed."]}, "run_times": {"this_property": ["Our DFT code, r²SCAN single point (16 atoms, 3×3×3 k-mesh): 11 s on 4 vCPUs (AMD EPYC).", "Our DFT code, HSE06 single point with band energies (16 atoms, 3×3×3 k-mesh, bands at 1 k-point): 47 s on 16 vCPUs (AMD EPYC).", "Our DFT code, r²SCAN single point with band energies (16 atoms, 4×4×4 k-mesh, bands at 4 k-points): 15 s on 4 vCPUs (AMD EPYC).", "Our DFT code, r²SCAN DFPT Γ-point phonons, permittivity and Born charges with their ground state (16 atoms, 4×4×4 k-mesh, further k-points of its own for the field's response): 81 s on 16 vCPUs (AMD EPYC).", "pydefect, finite-size charge corrections, 14 runs: 2 to 3 s each on 4 vCPUs (AMD EPYC), summing to 35 s.", "Its runs, timed or not, include those on the perfect crystal, and the semilocal search for the defect's structures."]}}